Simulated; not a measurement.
{"formula": "Cs(NH3)2Cl", "space_group": "C2/c", "property": "refractive index and optical absorption", "method": {"name": "r²SCAN+rVV10 by independent particles, moved to HSE06's gap, without excitons, local fields, phonons or spin–orbit coupling", "program": "dft", "known_error": "In our tests on 54 crystals with direct gaps over 1.2 eV, it missed the refractive index measured below the gap by 3% on average, while Abbe numbers were about a quarter too high, and absorption near the edge was often only half the measured."}, "notes": ["Local fields would lower the index and the absorption most for light polarised perpendicular to its layers. In our tests on four layered semiconductors, that index less the one within the layers was 0.2 to 0.6 too high, so a large birefringence may be half the real one, and a small one many times too small or of the wrong sign.", "The onsets rest on HSE06's gap, which is too narrow in such halides, and leave out excitons, which lower a real edge and so take back part of that error. In our tests on five, that gap lay from 1.5 eV under the measured edge of absorption to 0.3 above it.", "The remaining notes are on the crystal's structure and ground state.", "The gap in r²SCAN+rVV10 is typically 20 to 30% too narrow, by our tests."], "values": {"refractive_index_at_long_wavelengths": 1.59, "electronic_permittivity": 2.52, "refractive_index_at_589_nm": 1.6, "birefringence_at_long_wavelengths": 0.006, "birefringence_at_589_nm": 0.005, "abbe_number": 52, "onset_of_direct_absorption_at_1_per_μm_eV": 6.0, "onset_above_band_gap_eV": 0.09, "onset_of_direct_absorption_at_10_per_μm_eV": 6.93, "direct_absorption_at_589_nm_per_μm": 0, "efficiency_of_an_ideal_solar_cell_0.5_μm_thick_by_direct_absorption_percent": 0.0}, "structure": {"cell": {"a": 6.958, "b": 12.644, "c": 6.49, "beta": 113.22}, "sites": [["Cs", "4e", 0, 0.2114, 0.25], ["N", "8f", 0.2405, 0.0673, 0.7087], ["H", "8f", 0.0865, 0.0502, 0.6612], ["H", "8f", 0.1834, 0.503, 0.2795], ["H", "8f", 0.21, 0.4041, 0.1315], ["Cl", "4e", 0, 0.6735, 0.25]], "relaxed_in": "r²SCAN+rVV10", "starting_structure": "a calculated one from the Alexandria database"}, "ground_state": {"method": "r²SCAN+rVV10", "program": "dft", "energy_above_hull_meV_per_atom": 27, "magnetic_order": "none"}, "notes_on_the_results": {"notes": ["Every transition is moved up by 0.93 eV, which makes the least direct gap 5.91 eV, as in HSE06. That is also its band gap.", "The transition across r²SCAN+rVV10's least direct gap, at Γ, is allowed: its Kane energy 2|p|²/m is 1.26 eV, as a mean over polarisations. Another strong transition lies only 0.13 eV higher, and isn't counted.", "Some polarisation reaches 1 per μm at 5.92 eV, and at 6.12 eV all of them do, a spread of 0.20 eV. The first polarisation lies nearly perpendicular to the ab plane and the last at 5° from a, 79° apart.", "Up to 13 eV, the mean ε₂, smoothed by 0.1 eV, has peaks of 3.0 at 8.9 eV and 2.3 at 10.3 eV."]}, "run_times": {"this_property": ["HSE06 single point with band energies (20 atoms, 3×3×3 k-mesh, bands at 5 k-points): 8 s on 16 vCPUs (AMD EPYC).", "r²SCAN+rVV10 single point with independent-particle optics (20 atoms, 80 k-points, 90 bands, k·p interpolation between the k-points): 19 s on 16 vCPUs (Intel Xeon).", "r²SCAN+rVV10 single point with independent-particle optics (20 atoms, 80 k-points, 1 k-point for the optics, 37 empty bands): 6 s on 16 vCPUs (AMD EPYC).", "Together these used 8.8 vCPU-minutes."]}}